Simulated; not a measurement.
{"formula": "CdZn7Se8", "space_group": "F-43m", "property": "surface energy and band edges", "of": {"face": "(2 1 0)", "terminations": ["Se (out of 3 Se), with Se at 0.09 Å beneath it as cut", "2 Se (out of 3 Se), with 4 Zn at 0.63 Å beneath it as cut"]}, "method": {"name": "r²SCAN on a slab, with HSE06 for the band edges that are marked so", "program": "dft", "known_error": "In our tests on ten faces, ionisation energies were on average 0.4 eV off in HSE06 and 0.8 in r²SCAN, and up to 1.1 and 1.7 too low (MgO), and seven faces' affinities 0.3 and 0.4 eV off on average, and up to 0.9 and 1.2; the surface energy is untested."}, "notes": ["The band edges are the crystal's own, and leave out the face's states in the gap, which either side may hold.", "The cut shares one plane's atoms unevenly between the two sides, and a face that ends in a whole plane can have very different values.", "The cut breaks 8.9 Zn–Se (2.45 to 2.48 Å) and 2.0 Cd–Se (2.60 Å) bonds per nm², for the two new faces together.", "The slab's two sides differ, so its energy and stress are their means, and any pair of numbers is in the order of the terminations.", "The slab is bare and stoichiometric. A learned potential (PET-OMat) chose its cut and starting positions, from which r²SCAN relaxed it, with its middle held. A reconstruction may have been missed.", "The remaining notes are on the crystal's structure and ground state.", "The gap in r²SCAN is typically 20 to 30% too narrow, by our tests."], "caution": "Some of these results are doubtful; see the notes after them.", "structure": {"cell": {"a": 11.452}, "sites": [["Cd", "4a", 0, 0, 0], ["Zn", "4b", 0.5, 0.5, 0.5], ["Zn", "24g", 0.0007, 0.25, 0.25], ["Se", "16e", 0.3749, 0.3749, 0.3749], ["Se", "16e", 0.8692, 0.8692, 0.8692]], "relaxed_in": "r²SCAN", "starting_structure": "an ordered model of a disordered alloy, made by putting other elements into a structure from the Materials Project or the Crystallography Open Database and relaxing it with the learned potential PET-OMat", "slab": {"atoms": 96, "thickness_A": 15.4, "surface_cell": {"a": 11.45, "b": 14.03, "gamma": 114.1}}}, "values": {"mean_surface_energy_J_per_m2": 0.7, "ionisation_energy_eV": [6.37, 6.44], "electron_affinity_eV": [4.69, 4.77], "ionisation_energy_hse06_eV": [6.74, 6.81], "electron_affinity_hse06_eV": [4.52, 4.59], "filled_surface_states_above_valence_top_eV": 0.97, "mean_tensile_surface_stress_averaged_over_directions_N_per_m": 0.0, "outer_atoms_move_out_from_slab_middle_A": [{"Se": 0.09}, {"Se": {"least": 0.12, "greatest": 0.25}}]}, "ground_state": {"method": "r²SCAN", "program": "dft", "energy_above_hull_meV_per_atom": 12, "magnetic_order": "none"}, "notes_on_the_results": {"notes": ["Relaxing moves Zn atoms by up to 1.1 Å, so the values are of a face that has rearranged, and may no longer end as it was cut.", "Another cut of this face, which the learned potential puts about as low or lower, wasn't calculated to the end or failed a check."]}, "run_times": {"this_property": ["The learned potential PET-OMat, first guess at the structure, which DFT may not use (16 atoms): 12 s on 4 vCPUs (Intel Xeon).", "The learned potential PET-OMat, screening and relaxations of candidate slabs, 4 runs (at most 128 atoms): from 38 s (1 face) to 3.4 min (7 faces) on 16 vCPUs, summing to 8.9 min.", "r²SCAN single point, 17 runs: from 20 s (48 atoms, 9 k-points, cell with vacuum) to 7.7 min (96 atoms, 21 k-points, cell with vacuum) on 16 vCPUs, summing to 46 min.", "r²SCAN single point, 7 runs: from 12 s (16 atoms, 40 k-points) to 95 s (48 atoms, 6 k-points, cell with vacuum) on 4 vCPUs, summing to 4.1 min.", "r²SCAN relaxation in a fixed cell, 6 runs (4 k-points, cell with vacuum): from 12 s (32 atoms, 4 steps) to 2.3 min (96 atoms, 5 steps) on 16 vCPUs, summing to 5.9 min.", "r²SCAN single point with band energies, 3 runs (cell with vacuum): from 33 s (48 atoms, 9 k-points, bands at 11 k-points) to 4.5 min (96 atoms, 4 k-points, bands at 14 k-points) on 16 vCPUs (AMD EPYC), summing to 8.3 min.", "r²SCAN single point with band energies (16 atoms, 3×3×3 k-mesh, bands at 1 k-point): 8 s on 4 vCPUs (AMD EPYC).", "HSE06 single point (16 atoms, 3×3×3 k-mesh): 20 s on 16 vCPUs (AMD EPYC).", "HSE06 single point, 2 runs (4 k-points, cell with vacuum): 7.2 min (32 atoms) and 54 min (48 atoms) on 16 vCPUs (AMD EPYC).", "HSE06 single point (64 atoms, 2 k-points, cell with vacuum): 32 min on 32 vCPUs (Intel Xeon).", "Together these used 52 vCPU-hours.", "These runs were for 6 cuts of its faces together."]}}